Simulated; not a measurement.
{"step": "CH3OH* → CH3O* + H*", "covered_by": "Cl*, 8 in the cell, or 7.2 a nm²", "face": "Mo(321)", "about": "Part of a network of reactions for the thermal atomic layer deposition of Mo on itself. The slab was cut from the crystal at rev-vdW-DF2's lattice (a = 3.149 Å), and is 8.2 Å thick, with its lowest 45% of atoms held. It has narrow (110) terraces, between close-packed steps. In rev-vdW-DF2's tests of this slab with Cl, CO and an adatom, a finer k-mesh than the energies' moved an energy of adsorption by up to 0.02 eV (0.9%), a wider cell (where the site was the same) by 0.010 eV (0.5%), and more held layers by 0.007 eV (0.4%), where the percentages are of those energies' mean size.", "method": "Plane-wave PAW DFT in our DFT code. rev-vdW-DF2 made the structures and vibrations, from starts that learned potentials proposed, and r²SCAN+rVV10, optB88-vdW and RPBE are single points on those structures. optB88-vdW is close kin to rev-vdW-DF2, so their agreement shows little. RPBE has no dispersion, so it binds large fragments too weakly, to the slab and to each other. A star marks what is adsorbed. Energies are electronic, with no zero-point energy unless they say so. PET-MAD ran with D3 dispersion. The slab is Mo66, with its lowest 30 atoms held, in a cell of 1.11 nm² by 25 Å, with a dipole correction. Its k-mesh is 2×2 shifted for structures and 3×3 for energies, which are extrapolated from a Gaussian smearing of 0.2 eV. Each energy had a search for lower electronic states. rev-vdW-DF2's also tested for a magnet, and the other methods have spin only where it found one. In a bond or a structure the slab's atoms are marked (s) and the layer's (l), and z is from the slab's highest atom under the layer alone. Atoms count as bonded within 1.22 times the sum of their covalent radii plus 0.1 Å, and hollows of different stacking aren't told apart. Wavenumbers are with the slab held still, so by the reduced mass the stretch of a bond to one of its atoms is too low, by up to about half where that atom is much the lighter. The layer is held still too, so the stretch of a heavy atom's bond to one of its light atoms can be several times too low. The layer's copies are spectators, and whatever the equation names is added to them. Every structure has that same count, which stay whole on the slab but are arranged anew, and its energy is taken against the layer alone, as its own search arranged it, which needn't be the lowest way. What is added can squeeze the spectators into the rest of a small cell, which can cost more than on a wide face at this coverage. Only a metal atom that is added, bare or in a complex, may bond to spectators, and not if one of its ligands is their like. Any other bond to one counts as another species, and so as another step. Whether such a layer would form, or last at a process's temperature, isn't tested here. Each reactant and product is at its lowest found, in a cell of its own with the whole layer.", "the_layer_alone_in_rev-vdW-DF2": {"copies_by_their_bonds": {"Cl to 2 Mo": 5, "Cl to 3 Mo": 3}}, "search": "The learned potential PET-MAD began 18 scans and 40 guesses with the bonds half made, tried tops in 64 further arrangements of the spectators, and refined the lowest. DFT tried 3 of its lowest paths, and a lower one may exist. Moves between sites, of the spectators too, are taken to be faster than the step.", "known_errors": ["Against 15 barriers of small molecules on Ru, Rh, Ir and NiAl, derived from measurements (three are those of functionals that match molecular beams, one of them RPBE), the mean absolute error was 0.41 eV (46% of the mean size) in rev-vdW-DF2, 0.50 (55%) in r²SCAN+rVV10, 0.35 (39%) in optB88-vdW and 0.16 (18%) in RPBE. On average rev-vdW-DF2 put the 7 from the gas 0.56 eV (77%) too low, the 5 splittings on the surface 0.29 eV (31%) too low and the 3 recombinations 0.28 eV (22%) too high. In rev-vdW-DF2, 29 differences between them of over 0.2 eV (0.87 on average) were 58% off, and 86% had the right sign. So rev-vdW-DF2 missed our pass mark (0.2 eV and 25%, with differences under 50% off and 85% right in sign). RPBE met it. Trends between faces are barely tested. No measured case had a halogen, a precursor or a large ligand, or was on Mo or a silicide.", "That check is of clean faces. Among spectators only two values were checked, water's binding among O on Ru and CO's barrier to burning among O on Rh (with 0.44 of a layer, against the measured 0.5), and the mean absolute error was 0.18 eV (20% of the mean size) in rev-vdW-DF2, 0.33 (37%) in r²SCAN+rVV10, 0.18 (21%) in optB88-vdW and 0.27 (30%) in RPBE. These are too few for a pass.", "A lower arrangement may exist. A fragment that is no step's reactant has seldom had such a start.", "Of 161 random states and tops on covered faces, a search twice as long from another seed found one lower by over 0.1 eV for 29 (18%), by 1.12 eV at most, and only a higher one for 25. It found one for 1 of the 2 that had none.", "In 14 random cases with no spin in the narrower cells, VASP's r²SCAN+rVV10 gave the saddles' heights over their two ends within 0.008 eV of this program's on average (1.0% of their mean size), and 0.04 eV at worst."], "outcome": "The top is a saddle that was converged on DFT's forces, with a negative curvature along its mode. DFT relaxations from its two sides gave the structures before and after it. Those could stop at 0.05 eV/Å, so either may be a shelf and no true minimum.", "top_above_the_reactants_eV": {"covered": {"rev-vdW-DF2": 0.28, "r²SCAN+rVV10": 0.34, "optB88-vdW": 0.32, "RPBE": 0.43, "range": "0.15 eV, 44% of their mean size (0.06 eV without RPBE)"}, "clean": {"rev-vdW-DF2": 0.3, "r²SCAN+rVV10": 0.37, "optB88-vdW": 0.32, "RPBE": 0.43}}, "top_above_the_free_molecule_eV": {"covered": {"rev-vdW-DF2": -0.69, "r²SCAN+rVV10": -0.81, "optB88-vdW": -0.7, "RPBE": 0.32, "range": "1.13 eV, 179% of their mean size (0.12 eV without RPBE)", "signs": "differ, but only by RPBE's"}, "clean": {"rev-vdW-DF2": -0.74, "r²SCAN+rVV10": -0.83, "optB88-vdW": -0.73, "RPBE": -0.03}}, "top_above_the_products_eV": {"covered": {"rev-vdW-DF2": 1.5, "r²SCAN+rVV10": 1.67, "optB88-vdW": 1.45, "RPBE": 1.32, "range": "0.35 eV, 24% of their mean size (0.22 eV without RPBE)"}, "clean": {"rev-vdW-DF2": 2.03, "r²SCAN+rVV10": 2.23, "optB88-vdW": 2.09, "RPBE": 2.12}}, "reaction_energy_eV": {"covered": {"rev-vdW-DF2": -1.22, "r²SCAN+rVV10": -1.33, "optB88-vdW": -1.13, "RPBE": -0.89, "range": "0.44 eV, 39% of their mean size (0.20 eV without RPBE)", "signs": "agree"}, "clean": {"rev-vdW-DF2": -1.73, "r²SCAN+rVV10": -1.87, "optB88-vdW": -1.78, "RPBE": -1.7}}, "rise_of_the_top_from_the_clean_face_eV": {"rev-vdW-DF2": 0.05, "r²SCAN+rVV10": 0.02, "optB88-vdW": 0.04, "RPBE": 0.34, "range": "0.32 eV, 284% of their mean size (0.03 eV without RPBE)", "signs": "too near zero to tell"}, "rates": {"about": "By transition-state theory, at kT/h over the highest in free energy of the top and the two sides, with no tunnelling, diffusion or count of equivalent paths. Where two fragments meet, a constant is per site, and is to be multiplied by both coverages. The adsorbate's atoms vibrate harmonically on a rigid slab, with imaginary modes and those under 50 cm⁻¹ raised to that, which understates the entropy of what is loosely bound. They leave out the layer's own vibrations and the entropy of its arrangements.", "°C": [200, 300, 400], "forward": {"rev-vdW-DF2_zero_point_change_to_the_top_eV": -0.18, "rev-vdW-DF2_prefactor_over_the_top_at_300_°C_per_s": "6.2e+12", "log10_rate_constant_per_s": {"rev-vdW-DF2": [11.7, 11.9, 12.1], "r²SCAN+rVV10": [11.1, 11.4, 11.7], "optB88-vdW": [11.3, 11.6, 11.9], "RPBE": [10.1, 10.6, 11.0], "range": [1.6, 1.3, 1.1], "range_without_RPBE": [0.6, 0.5, 0.4]}}, "backward": {"rev-vdW-DF2_zero_point_change_to_the_top_eV": -0.08, "rev-vdW-DF2_prefactor_over_the_top_at_300_°C_per_s": "8.9e+12", "log10_rate_constant_per_s": {"rev-vdW-DF2": [-2.2, 0.5, 2.4], "r²SCAN+rVV10": [-4.1, -1.0, 1.1], "optB88-vdW": [-1.7, 0.9, 2.8], "RPBE": [-0.3, 2.0, 3.7], "range": [3.8, 3.0, 2.6], "range_without_RPBE": [2.4, 1.9, 1.7]}}, "from_the_gas": {"about": "Of an ideal gas that is trapped at every collision, and then either leaves or takes this step, on 15 sites a nm². It assumes a free way to where the path begins, which may be a ready hole in the layer, so the real chance may be orders of magnitude lower.", "collisions_per_site_and_s_at_10_Pa": [14000.0, 13000.0, 12000.0], "log10_chance_per_collision_if_the_way_in_is_free": {"rev-vdW-DF2": [0.0, 0.0, 0.0], "r²SCAN+rVV10": [0.0, 0.0, 0.0], "optB88-vdW": [0.0, 0.0, 0.0], "RPBE": [-6.3, -5.9, -5.5], "range": [6.3, 5.9, 5.5], "range_without_RPBE": [0.0, 0.0, 0.0]}}}, "in_rev-vdW-DF2": {"apart": {"CH3OH*": "O to 2 Mo", "CH3O*": "O to 2 Mo", "H*": "H to 3 Mo"}, "along_the_path": {"before": {"eV_against_the_top_on_the_structures_mesh": -0.29, "parting_O5–H6_Å": 1.0, "bonded": "O to 2 Mo"}, "top": {"eV_against_the_top_on_the_structures_mesh": 0.0, "parting_O5–H6_Å": 1.3, "bonded": "O to 2 Mo; H to 1 Mo"}, "after": {"eV_against_the_top_on_the_structures_mesh": -1.52, "parting_O5–H6_Å": 3.03, "bonded": "O to 2 Mo; H to 3 Mo"}}, "at_the_top": {"bonds_to_the_slab_Å": {"O5–Mo(s)": [2.24, 2.26], "H6–Mo(s)": [2.14]}, "own_bonds_Å": {"C1–H2": 1.1, "C1–H3": 1.1, "C1–H4": 1.1, "C1–O5": 1.46}, "bader_charge_e": -0.37, "bader_charges_e": {"C1": 0.42, "H2": 0.05, "H3": 0.04, "H4": 0.04, "O5": -1.06, "H6": 0.14}, "work_function_eV": {"the_layer_alone": 5.08, "with_it": 4.77}, "wavenumbers_cm-1": "1400i 111 131 178 252 309 321 720 907 1043 1125 1152 1402 1424 1430 2957 3043 3057", "to_the_nearest_spectators_Å": ["H3–Cl(l) 2.84", "H6–Cl(l) 2.93", "C1–Cl(l) 3.31"], "structure_Å": "C1 0.00 0.00 2.49; H2 -0.66 -0.67 3.05; H3 1.05 -0.21 2.73; H4 -0.25 1.05 2.70; O5 -0.21 -0.24 1.06; H6 0.44 0.60 0.29; Mo(s) -2.15 -0.38 -0.08; Mo(s) -0.10 -2.15 -0.11; Mo(s) -0.13 0.39 -1.77; Cl(l) 3.01 -0.75 0.75; Cl(l) -1.09 3.06 0.74; Cl(l) -3.26 0.24 1.98"}}, "doubts": ["The barrier to getting through the layer from the gas has no estimate here, and may be what limits this step."], "run_times": ["a search for a fragment's layers with the learned potential PET-MAD (84 atoms): 1,745 s on 16 vCPUs (AMD EPYC).", "anneals by molecular dynamics, and relaxations with a learned potential, and not DFT (74 atoms): 164 s on one shared H100.", "relaxations with a learned potential, and not DFT (74 atoms): 1 s on one shared H100.", "rev-vdW-DF2 relaxation of a slab in our DFT code, 4 runs (74 atoms): 88 to 108 s each on 16 vCPUs (AMD EPYC).", "rev-vdW-DF2 single point on a slab in our DFT code, with a search for lower electronic states, 3 runs (74 to 80 atoms): 23 to 805 s each on 16 vCPUs (AMD EPYC, Intel Xeon).", "a search for a fragment's poses with the learned potential PET-MAD (72 atoms): 202 s on 16 vCPUs (Intel Xeon).", "a search for a step's saddles with the learned potential PET-MAD, 2 runs (72 to 80 atoms): 871 to 1,815 s each on 16 vCPUs (AMD EPYC, Intel Xeon).", "a search for a fragment's poses among spectators with the learned potential PET-MAD (80 atoms): 438 s on 16 vCPUs (Intel Xeon).", "rev-vdW-DF2 search for a saddle and its ends in our DFT code, with the learned potential PET-MAD choosing the steps (80 atoms): 2,185 s on 16 vCPUs (Intel Xeon).", "r²SCAN+rVV10 single point on a slab in our DFT code, with a search for lower electronic states, 2 runs (74 to 80 atoms): 201 to 222 s each on 16 vCPUs (AMD EPYC, Intel Xeon).", "optB88-vdW single point on a slab in our DFT code, with a search for lower electronic states, 2 runs (74 to 80 atoms): 74 to 78 s each on 16 vCPUs (AMD EPYC).", "RPBE single point on a slab in our DFT code, with a search for lower electronic states, 2 runs (74 to 80 atoms): 65 to 199 s each on 16 vCPUs (AMD EPYC, Intel Xeon).", "rev-vdW-DF2 force constants of an adsorbate by finite differences in our DFT code (80 atoms): 628 s on 16 vCPUs (AMD EPYC)."]}